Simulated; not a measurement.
{"formula": "YMnInBr6", "space_group": "P-31c", "property": "refractive index and optical absorption", "method": {"name": "r²SCAN+U+rVV10 by independent particles, moved to HSE06's gap, without excitons, local fields, phonons or spin–orbit coupling", "program": "dft", "known_error": "We have no test on magnets, and in our tests on 54 other crystals with direct gaps over 1.2 eV, it missed the refractive index measured below the gap by 3% on average."}, "notes": ["In a magnet one shift for all transitions is crude, and those within an ion's own shell, which colour many such crystals, are missing.", "Spin–orbit coupling, which is left out, may change the gap and this spectrum.", "The onsets share the error of HSE06's gap. We have no test on such magnets, and in our tests on 44 magnetic insulators of 3d metals HSE06 missed the measured gap by 0.7 eV on average.", "The remaining notes are on the crystal's structure and ground state.", "In our tests on five chlorides and bromides, the gap in r²SCAN with a U was up to 1.5 eV too narrow.", "r²SCAN+U+rVV10 can choose the wrong magnetic order, or give one to a crystal that really has none."], "caution": "The crystal's structure or ground state is in some doubt; see the notes after the results.", "values": {"refractive_index_at_long_wavelengths": 1.97, "electronic_permittivity": 3.88, "refractive_index_at_589_nm": 2.05, "refractive_index_at_589_nm_by_polarisation": {"across c": 2.04, "along c": 2.05}, "birefringence_at_long_wavelengths": 0.001, "birefringence_at_589_nm": 0.004, "abbe_number": 17, "onset_of_direct_absorption_at_1_per_μm_eV": 3.8, "onset_above_band_gap_eV": 0.13, "onset_of_direct_absorption_at_10_per_μm_eV": 3.98, "direct_absorption_at_589_nm_per_μm": 0, "efficiency_of_an_ideal_solar_cell_0.5_μm_thick_by_direct_absorption_percent": 0.3}, "structure": {"cell": {"a": 7.09, "c": 13.833}, "sites": [["Y", "2c", "1/3", "2/3", 0.25], ["Mn", "2d", "2/3", "1/3", 0.25], ["In", "2b", 0, 0, 0], ["Br", "12i", 0.0103, 0.3768, 0.635]], "relaxed_in": "r²SCAN+U+rVV10 (U = 1.7 eV on Mn)", "starting_structure": "a calculated one from the Alexandria database"}, "ground_state": {"method": "r²SCAN+U+rVV10", "program": "dft", "energy_above_hull_meV_per_atom": 34, "magnetic_order": "antiferromagnetic", "kind_of_order_is_decided_in_this_method": false}, "notes_on_the_results": {"notes": ["Every transition is moved up by 0.60 eV, which makes the least direct gap 3.70 eV, as in HSE06. The band gap in HSE06 is 3.67 eV, and without phonons nothing is absorbed between the two.", "The transition across r²SCAN+U+rVV10's least direct gap, at Γ, is weak: its Kane energy 2|p|²/m is 0.27 eV, as a mean over polarisations (0.00 across c and 0.81 along c). The first transition at that point whose mean Kane energy is 1 eV or more lies 1.03 eV higher.", "The polarisations' onsets lie close together: their spread, from where one reaches 1 per μm to where all do, is 0.05 eV.", "Up to 11 eV, the mean ε₂, smoothed by 0.1 eV, has peaks of 2.7 at 4.2 eV, 5.0 at 5.8 eV, 3.8 at 8.3 eV and 3.6 at 9.5 eV.", "The remaining notes are on the crystal's structure and ground state.", "The magnetic order is undecided, since the lowest states are too close to rank with confidence. The spins lie 7.1 Å or more apart and hardly couple, so they would be paramagnetic at all but the lowest temperatures.", "The gap depends on the order: in r²SCAN+U+rVV10 and on the same k-points, another state, with a net moment of 5.0 μB per formula unit, has a gap that is 0.15 eV narrower."]}, "run_times": {"this_property": ["HSE06 single point with band energies (18 atoms, 12 k-points, bands at 4 k-points, spin-polarised): 3.0 min on 16 vCPUs (Intel Xeon).", "r²SCAN+U+rVV10 single point with independent-particle optics (18 atoms, 75 k-points, 205 bands, k·p interpolation between the k-points, spin-polarised): 2.3 min on 16 vCPUs (Intel Xeon).", "r²SCAN+U+rVV10 single point with independent-particle optics (18 atoms, 75 k-points, 1 k-point for the optics, 62 empty bands, spin-polarised): 81 s on 16 vCPUs (Intel Xeon).", "Together these used 1.8 vCPU-hours."]}}